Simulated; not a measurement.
{"formula": "HoNiSn", "space_group": "P-62m", "property": "plasma frequency and Fermi velocity", "method": {"name": "r²SCAN", "program": "Our DFT code and BoltzTraP2 26.3.1", "known_error": "In our tests on 28 metals, its plasma frequencies missed the measured ones by 13% in the median and were mostly too high, most of all in the magnets Fe and FeSn, at 1.7 and 2.6 times the measured."}, "notes": ["BoltzTraP2 interpolated the bands from 108 irreducible k-points. The sums over the Fermi surface are at 300 K, without spin–orbit coupling. The plasma frequency is Drude's, unscreened. All electrons are taken to have one mean free path λ, which isn't calculated. Correlations that make electrons heavier are left out.", "The remaining notes are on the crystal's structure and ground state.", "A real form can lie above another if it is made at high pressure or temperature. DFT can also misrank two forms, as r²SCAN puts rutile above anatase, and hcp Co above bcc.", "Ho is calculated as trivalent, with its 4f electrons held in the core, so their moment and levels are left out. Its PAW file is pslibrary's, regenerated with an added f projector that was set by agreement with VASP.", "The ground state's values with spin–orbit coupling are our DFT code's without it, plus the changes that VASP finds in r²SCAN, since our DFT code can't add it with our PAW files that hold 4f electrons in the core."], "caution": "The crystal's structure or ground state is in some doubt; see the notes after the results.", "structure": {"cell": {"a": 7.202, "c": 3.897}, "sites": [["Ho", "3f", 0.4083, 0, 0], ["Ni", "1a", 0, 0, 0], ["Ni", "2d", "1/3", "2/3", 0.5], ["Sn", "3g", 0.7436, 0, 0.5]], "relaxed_in": "r²SCAN", "starting_structure": "a calculated one from the Materials Project"}, "values": {"plasma_frequency_eV": 2.96, "rms_fermi_velocity_1e5_m_per_s": 4.3, "resistivity_times_mean_free_path_1e-16_ohm_m2": 24.8, "lowest_plasma_frequency_eV": 2.47, "highest_plasma_frequency_eV": 3.74, "resistivity_times_mean_free_path_along_best_axis_1e-16_ohm_m2": 14.7, "resistivity_times_mean_free_path_along_worst_axis_1e-16_ohm_m2": 37.6}, "ground_state": {"method": "r²SCAN", "program": "our DFT code", "energy_above_hull_meV_per_atom": 9, "magnetic_order_without_4f_moments": "none"}, "notes_on_the_results": {"notes": ["The plasma frequency is 2.47 eV in the ab plane and 3.74 along c, with a root mean square of 2.96. On their own k-mesh, these sums have 0.35 states per eV and atom at the Fermi level.", "The resistivity times λ is 37.6 × 10⁻¹⁶ Ω m² in the ab plane and 14.7 along c, with a harmonic mean of 24.8.", "The remaining notes are on the crystal's structure and ground state.", "The crystal lies 9 meV per atom above another structure of this formula, one from the Materials Project in space group Pnma."]}, "run_times": {"this_property": ["Our DFT code, r²SCAN single point with band energies, 2 runs (9 atoms, 360 k-points): 43 s (bands at 56 k-points) and 56 s (bands at 108 k-points) on 4 vCPUs (AMD EPYC).", "Our DFT code, r²SCAN single point with band energies (9 atoms, 360 k-points, bands at 320 k-points): 22 s on 16 vCPUs (AMD EPYC).", "BoltzTraP2, band interpolation and Boltzmann transport, 2 runs (9 atoms, 5 bands): 3 s (56 irreducible k-points) and 3 s (108 irreducible k-points) on 4 vCPUs (Intel Xeon).", "Together these used 13 vCPU-minutes."]}}